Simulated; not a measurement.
{"formula": "Sc2AuZn3", "space_group": "Fmmm", "property": "Mössbauer parameters", "of": {"nucleus": "197Au"}, "method": {"name": "r²SCAN", "program": "dft", "known_error": "Those of linear gold(I) were 11 to 38% too small, and those of square-planar gold(III) up to 1.9 mm/s off, most of all where the measured one is near zero."}, "notes": ["Spin–orbit coupling is left out, which can move the gradients at and beside Au. In our tests it moved some heavy elements' by next to nothing, and Bi's in Bi₂Se₃ by over half.", "The line was fitted to shifts from −1.47 to +2.45 mm/s, so one outside that range may be further off."], "values": {"sites": {"Au": {"isomer_shift_mm_per_s": null, "quadrupole_splitting_mm_per_s": 3.96, "Vzz_1e21_V_per_m2": 37.3, "asymmetry": 0.03, "Vzz_axis": "along a"}}}, "structure": {"cell": {"a": 6.296, "b": 8.762, "c": 15.172}, "sites": [["Sc", "8f", 0.25, 0.25, 0.25], ["Sc", "8g", 0.247, 0, 0], ["Au", "8i", 0, 0, 0.1665], ["Zn", "8i", 0, 0, 0.3367], ["Zn", "16m", 0, 0.245, 0.4186]], "relaxed_in": "r²SCAN", "starting_structure": "a calculated one from the Alexandria database"}, "ground_state": {"method": "r²SCAN", "program": "dft", "energy_above_hull_meV_per_atom": 1, "magnetic_order": "none"}, "notes_on_the_results": {"notes": ["The parameters are for atoms at rest. Velocities are for the γ ray of 77.3 keV. The splitting has the sign of eQVzz, for the ground level's tabulated quadrupole moment Q of +547 mb (Stone, IAEA, INDC(NDS)-0833, 2021).", "At Au the isomer shift comes out as +4.92 mm/s.", "By Löwdin's projections in the DFT code, Au's d orbitals hold 9.63 electrons, and dxy + dx²−y² − (dxz + dyz)/2 − dz² is −0.04, with z along the axis of Vzz. These counts move charge from anions to cations, so they compare only between sites with like neighbours, and to about 0.03 electron. A positive imbalance makes Vzz more positive, but uneven p orbitals, which aren't counted, often outweigh it.", "The isomer shift is against a source in Pt, from the density at the nucleus by a straight line that is fitted to the measured shifts of 12 sites. It misses those by nearly a fifth of their range, so the shift isn't given as a value."]}, "run_times": {"this_property": ["r²SCAN single point with electric field gradients (12 atoms, 1,008 k-points): 35 s on 4 vCPUs (Intel Xeon).", "r²SCAN single point with electric field gradients on a coarser k-mesh as a check (12 atoms, 504 k-points): 48 s on 4 vCPUs (Intel Xeon).", "r²SCAN single point (12 atoms, 504 k-points): 14 s on 16 vCPUs (AMD EPYC).", "Together these used 9.3 vCPU-minutes."]}}